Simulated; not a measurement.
{"formula": "FeGe", "space_group": "P2_13", "property": "core-level shift in X-ray photoemission", "of": {"line": "Ge 3d", "reference": "germanium, in space group 227"}, "method": {"name": "r²SCAN without spin–orbit coupling, with a core electron lifted to the Fermi level on one atom in a supercell of 32 atoms, and the valence electrons relaxed (ΔSCF). Our own script subtracts the reference crystal's result", "program": "VASP 6.6.1, with our DFT code and pydefect 0.10.1 for a charged supercell's images", "known_error": "Our only tests on magnets were ten lines of Fe, Co, Ni, NiO, Co₃Sn₂S₂, CuBi₂O₄ and VN (to which r²SCAN gives moments), of which divalent Cu's lay 1.5 eV below the measured one, and the others from 0.7 below to 0.4 above, while in ionic oxides without moments most lines were about 1 eV too high."}, "notes": ["The reference is counted from its valence band's top, so the shift is higher than it would be from its Fermi level, by up to its gap. The reference's hole is corrected for its periodic images, and that is subtracted with it.", "A positive shift is a higher binding energy than the reference's. The initial-state part is from the level's depth in the ground state, and the screening part is positive where the hole is screened less well than in the reference. Satellites, vibrations and surfaces are left out.", "The level's depth is from the crystal's own cell, and the screening part from two runs of the supercell with the same settings, with the hole and without. There the hole's atom is a species of its own, and the others may have softer PAW files.", "The reference was calculated at its measured structure.", "The remaining notes are on the crystal's structure and ground state.", "A real form can lie above another if it is made at high pressure or temperature. DFT can also misrank two forms, as r²SCAN puts rutile above anatase, and hcp Co above bcc.", "r²SCAN puts the magnetic metals Cr, Fe and Co too low in energy beside many of their compounds, so one that has been made can seem unstable, most of all where that element is among its competing phases.", "r²SCAN can give a metal moments that are too large, or that the real one lacks, and can choose the wrong order."], "caution": "The crystal's structure or ground state is in some doubt; see the notes after the results.", "values": {"binding_energy_from_the_fermi_level_eV": 29.04, "binding_energy_shift_eV": -0.32, "initial_state_part_eV": 0.01, "screening_part_eV": -0.34, "counted_from": "the Fermi level", "reference_counted_from": "the valence band's top"}, "structure": {"cell": {"a": 4.723}, "sites": [["Fe", "4a", 0.1146, 0.1146, 0.1146], ["Ge", "4a", 0.4074, 0.4074, 0.4074]], "relaxed_in": "r²SCAN", "starting_structure": "a measured one from the Crystallography Open Database"}, "ground_state": {"method": "r²SCAN", "program": "our DFT code", "energy_above_hull_meV_per_atom": 164, "magnetic_order": "antiferromagnetic"}, "notes_on_the_results": {"notes": ["The spins were started in the crystal's antiferromagnetic order. The reference, germanium, is calculated with no moments allowed, so any shift includes what the moments themselves do.", "The remaining notes are on the crystal's structure and ground state.", "Another structure of this formula, one from the Materials Project in space group P6/mmm, lies 105 meV per atom below the crystal.", "In its magnetic order, a distortion strains the crystal by up to 1.7% and shifts atoms by up to 0.09 Å, which is averaged out in the structure that is given."]}, "run_times": {"this_property": ["Our DFT code, r²SCAN DFPT permittivity and Born charges with their ground state (2 atoms, 9×9×9 k-mesh, 9×9×9 k-mesh for the density and further k-points of its own for the field's response): 6 s on 4 vCPUs (AMD EPYC).", "pydefect, image-charge correction: 3 s on 4 vCPUs (AMD EPYC).", "Its runs, timed or not, include those on its reference."]}}